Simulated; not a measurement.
{"fragment": "B", "formula": "B", "face": "Pt(111)", "about": "Part of a network of reactions for the thermal atomic layer deposition of Pt on itself. The slab was cut from the crystal at rev-vdW-DF2's lattice (a = 3.954 Å), and is 6.8 Å thick, with its lowest 50% of atoms held. In rev-vdW-DF2's tests of this slab with Cl, CO and an adatom, a finer k-mesh than the energies' moved an energy of adsorption by up to 0.02 eV (1.5%), a wider cell (where the site was the same) by 0.03 eV (1.7%), and more held layers by 0.04 eV (2.7%), where the percentages are of those energies' mean size.", "method": "Plane-wave PAW DFT. rev-vdW-DF2 made the structures and vibrations, from starts that learned potentials proposed, and r²SCAN+rVV10, optB88-vdW and RPBE are single points on those structures. optB88-vdW is close kin to rev-vdW-DF2, so their agreement shows little, and RPBE has no dispersion, so it binds large fragments too weakly. A star marks what is adsorbed. Each fragment is alone in its cell on a clean face, where a film that grows is crowded and rough. Energies are electronic, with no zero-point energy unless they say so. The slab is Pt76, with its lowest 38 atoms held, in a cell of 1.29 nm² by 20 Å, with a dipole correction. Its k-mesh is 2×2 shifted for structures and 3×3 shifted for energies, which are extrapolated from a Gaussian smearing of 0.2 eV. Each energy had a search for lower electronic states. rev-vdW-DF2's also tested for a magnet, and the other methods have spin only where it found one. Free molecules and solids were relaxed in rev-vdW-DF2 too, in cells and meshes of their own, and each method has one cutoff for them and the slab. Atoms count as bonded within 1.22 times the sum of their covalent radii plus 0.1 Å, and hollows of different stacking aren't told apart. Wavenumbers are with the slab held still, so by the reduced mass the stretch of a bond to one of its atoms is too low, by up to about half where that atom is much the lighter.", "search": "The learned potential PET-MAD relaxed 32 starts, which were made by docking it at random sites. Another learned potential relaxed 48 more starts. DFT relaxed 3 of the proposed structures.", "known_errors": ["Against 9 binding energies of H, O and small molecules on Ru, Rh and Ir, derived from measurements, the mean absolute error was 0.33 eV (29% of the mean size) in rev-vdW-DF2, 0.49 (43%) in r²SCAN+rVV10, 0.33 (29%) in optB88-vdW and 0.29 (25%) in RPBE. In rev-vdW-DF2, all of them were too strong. RPBE's error is mostly that of NH₃ and two alkanes, which it binds too weakly or not at all. In rev-vdW-DF2, 7 differences between them of over 0.2 eV (0.61 on average) were 25% off, and 100% had the right sign. So rev-vdW-DF2 missed our pass mark (0.2 eV and 25%, with differences under 50% off and 85% right in sign). Trends between faces are barely tested. No measured case had a halogen, a precursor or a large ligand, or was on Mo or a compound.", "No measured case had B, Si, P, a bare cluster or a C–C scission, and the error in an energy of formation grows with each atom.", "A random 75 early fragments were searched again, about three times as hard and from another seed. In rev-vdW-DF2 that found a state over 0.1 eV lower (3% of a mean formation energy) in 6 of them, by at most 0.8 eV. The larger ones among them had had about 50 to 65 starts on PET-MAD, where later ones have 112."], "formation_energy_eV": {"reaction": "BH3(g) → B* + 1.5 H2(g)", "rev-vdW-DF2": -1.6, "r²SCAN+rVV10": -1.8, "optB88-vdW": -1.44, "RPBE": -1.25, "range": "0.55 eV, 36% of their mean size (0.36 eV without RPBE)", "signs": "agree"}, "in_rev-vdW-DF2": {"bonded": "B to 3 Pt", "bonds_to_the_slab_Å": {"B1–Pt(s)": [1.98, 1.98, 1.98]}, "bader_charge_e": 0.73, "work_function_eV": {"clean": 5.95, "with_it": 5.91}, "d_band_centre_of_the_bonded_atoms_when_clean_eV": -2.18, "largest_move_of_a_slab_atom_Å": 0.16, "wavenumbers_cm-1": "513 534 538", "structure_Å": "B1 0.00 0.00 1.00; Pt(s) -1.73 -0.20 0.07; Pt(s) 1.03 -1.41 0.07; Pt(s) 0.69 1.60 0.07"}, "run_times": ["a search for a fragment's poses with the learned potential PET-MAD (77 atoms): 87 s on 16 vCPUs (Intel Xeon).", "relaxations with a learned potential, and not DFT (77 atoms): 4 s on one shared H100.", "rev-vdW-DF2 relaxation of a slab, 4 runs (76 to 77 atoms): 69 to 879 s each on 16 vCPUs (AMD EPYC, Intel Xeon).", "rev-vdW-DF2 single point on a slab, with a search for lower electronic states, 3 runs (76 to 77 atoms): 29 to 1,024 s each on 16 vCPUs (AMD EPYC, Intel Xeon).", "r²SCAN+rVV10 single point on a slab, with a search for lower electronic states, 2 runs (76 to 77 atoms): 329 to 496 s each on 16 vCPUs (Intel Xeon).", "optB88-vdW single point on a slab, with a search for lower electronic states, 2 runs (76 to 77 atoms): 75 to 80 s each on 16 vCPUs (AMD EPYC).", "RPBE single point on a slab, with a search for lower electronic states, 2 runs (76 to 77 atoms): 137 to 171 s each on 16 vCPUs (Intel Xeon).", "rev-vdW-DF2 force constants of an adsorbate by finite differences in the DFT code (77 atoms): 124 s on 16 vCPUs (AMD EPYC)."]}